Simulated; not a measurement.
{"formula": "Pt4AgBi", "space_group": "F-43m", "property": "optical response and colour of a metal", "method": {"name": "r²SCAN", "program": "dft", "known_error": "In our tests on 21 metals, its reflectance near 633 nm missed the measured one by 4 percentage points in the median, but by 19 to 28 in copper, TiN and AuAl₂, and in an earlier test by 38 in VN."}, "notes": ["The spectrum is that of independent particles, without local fields or spin–orbit coupling. The free electrons' damping isn't calculated, but taken as 0.1 eV. The transitions between bands are smeared by 0.1 eV, and their lifetimes, which would smooth peaks and dips, are left out.", "A reflectance is a flat surface's at normal incidence, and the colour is that of its mirror reflection in daylight. They and ε are means over polarisations. The film is free-standing and has that mean ε, and the sunlight is AM1.5G. The sphere is far smaller than the wavelength, and a value for a range is a mean over photon energy. The dip is the lowest clear local minimum from 390 to 750 nm, and its place is only rough.", "The lowest plasmon is taken as the first energy at which ε₁ rises through zero with an ε₂ under 2, or under 5 if that zero is sharp."], "values": {"unscreened_plasma_energy_of_free_electrons_eV": 4.53, "lowest_plasmon_eV": null, "interband_onset_eV": null, "reflectance_percent": {"450 nm": 54, "550 nm": 63, "633 nm": 65, "650 nm": 65}, "permittivity_at_633_nm": {"ε1": -8.1, "ε2": 28}, "dip_in_reflectance": {"wavelength_nm": 460, "reflectance_percent": 53}, "interband_ε2": {"0.5 eV": 72, "0.75 eV": 39, "1 eV": 40, "1.25 eV": 47, "1.5 eV": 31, "2 eV": 26, "3 eV": 18, "5 eV": 7.6}, "plasmonic_quality_−ε1/ε2_at_633_nm": 0.29, "colour_CIELAB": {"L*": 83, "a*": 1, "b*": 6, "C*": 6}, "sunlight_absorbed_by_an_opaque_piece_percent": 36, "daylight_through_a_10_nm_film_percent": 19, "absorption_of_a_small_sphere_in_water_um2_per_um3": {"400 to 700 nm": 13, "700 to 1350 nm": 3.8}, "mean_interband_ε2_from_800_to_2500_nm": 43}, "structure": {"cell": {"a": 7.58}, "sites": [["Pt", "16e", 0.6255, 0.6255, 0.6255], ["Ag", "4a", 0, 0, 0], ["Bi", "4c", 0.25, 0.25, 0.25]], "relaxed_in": "r²SCAN", "starting_structure": "a calculated one from the Alexandria database"}, "ground_state": {"method": "r²SCAN", "program": "dft", "energy_above_hull_meV_per_atom": 70, "magnetic_order": "none"}, "notes_on_the_results": {"notes": ["The mean ε₁ first rises through zero at 0.97 eV, but with an ε₂ of 42 that is too damped to count as a plasmon. The mean ε has no plasmon up to 24 eV.", "The mean ε₂ of the transitions between bands is already over 1 at 0.3 eV, the lowest energy that is looked at, so no onset is given.", "The absorption of a small sphere of it in water has no strong, clear peak between 0.5 and 5 eV, but rises to 65 μm² per μm³ by 5 eV. The sphere's plasmon needs ε₁ near −3.5 and a small ε₂."]}, "run_times": {"this_property": ["r²SCAN single point with independent-particle optics (6 atoms, 8×8×8 k-mesh, 107 bands, k·p interpolation between the k-points): 43 s on 4 vCPUs (Intel Xeon)."]}}